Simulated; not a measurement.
{"formula": "CuIrAsO6", "space_group": "P-31c", "property": "magnetic ground state among collinear orders", "method": {"name": "r²SCAN", "program": "dft", "known_error": "On oxides and halides that come out as metals without a U in our tests, it told rightly whether a magnet has a net moment or is an antiferromagnet in 25 of 44, and gave moments to 32 of 38 that have no magnetic order. Its competing phases and elements may have used any of our builds. Put on one zero, their energies agreed within 0.13 meV per atom in nine of ten, but about one magnetic run in fifty ended in another state."}, "notes": ["The moments are spins alone, and a site's is that within a sphere whose radius is about 0.4 of its atom's shortest bond. That holds only a third to three quarters of a 4d or 5d ion's spin.", "The values with spin–orbit coupling rest on a further run, with no atom moved and the spins started along c. All the others leave it out.", "r²SCAN binds monovalent Cu in oxides too weakly against divalent Cu and the metal, by about 0.1 eV for each Cu atom in our test against measurement. So it makes Cu₂O unstable against CuO and Cu, though the real one is stable.", "Without a U, r²SCAN can turn an insulating oxide or halide with moments into a metal.", "The magnetic orders were compared without spin–orbit coupling, which is strong on Ir, and can change which is lowest.", "r²SCAN can give a metal moments that are too large, or that the real one lacks, and can choose the wrong order."], "caution": "Some of these results are doubtful; see the notes after them.", "values": {"magnetic_order": "ferromagnetic", "kind_of_order_is_decided_in_this_method": true, "net_moment_μB_per_formula_unit": 3.0, "magnetisation_T": 0.38, "site_moments_μB": {"Cu": 0.75, "Ir": 0.74, "O": 0.19}, "spin_polarisation_at_fermi_level_percent": -96, "whole_band_gap_of_the_insulating_spin_eV": 3.11, "with_spin_orbit": {"sizes_of_spin_moments_μB": {"Cu": 0.73, "Ir": 0.61, "O": 0.16}, "net_spin_moment_μB_per_formula_unit": 2.64}, "without_it_on_the_same_k_points": {"sizes_of_spin_moments_μB": {"Cu": 0.75, "Ir": 0.74, "O": 0.19}, "net_spin_moment_μB_per_formula_unit": 3.0}, "list_of_orders": [{"order": "parallel spins", "energy_meV_per_magnetic_atom": 0}, {"order": "spins opposed in half of the Cu–Ir pairs at 3.59 Å, all of the Cu–Cu pairs at 4.32 Å and none of the Ir–Ir pairs at 5.19 Å (0.5 μB on Ir)", "energy_meV_per_magnetic_atom": 18.7}, {"order": "spins opposed in half of the Cu–Ir pairs at 3.59 Å, none of the Cu–Cu pairs at 4.32 Å and all of the Ir–Ir pairs at 5.19 Å", "energy_meV_per_magnetic_atom": 19.7}, {"order": "Cu opposed to Ir (spins opposed in all of the Cu–Ir pairs at 3.59 Å, none of the Cu–Cu pairs at 4.32 Å and none of the Ir–Ir pairs at 5.19 Å) (0.6 μB on Cu and 0.5 μB on Ir)", "energy_meV_per_magnetic_atom": 49}]}, "structure": {"cell": {"a": 4.966, "c": 8.647}, "sites": [["Cu", "2b", 0, 0, 0], ["Ir", "2c", "1/3", "2/3", 0.25], ["As", "2d", "2/3", "1/3", 0.25], ["O", "12i", 0.0164, 0.3613, 0.6328]], "relaxed_in": "r²SCAN", "starting_structure": "a calculated one from the Alexandria database"}, "ground_state": {"method": "r²SCAN", "program": "dft", "energy_above_hull_meV_per_atom": 84}, "notes_on_the_results": {"notes": ["By their coarse meshes of k-points, the list's energies can be several meV off.", "The polarisation is averaged over about 0.1 eV, and is negative since it favours the minority spin.", "This is the lowest state found from ten collinear starts. The list's distances and energies, per Cu or Ir atom, are from rougher runs with fewer k-points, on the structure relaxed from parallel spins. With the two compared states relaxed and with the full k-points, the best other state (spins opposed in 2/3 of the Cu–Ir pairs at 3.59 Å, none of Cu–Cu at 4.32 Å and 2/3 of Ir–Ir at 5.19 Å) lies 4.7 meV per Cu or Ir atom higher. The list leaves out further states, from +25 up.", "The best other state, which lay at +43 meV per Cu or Ir atom in the rougher runs, has relaxed into a structure that differs from the ground state's by a strain of up to 2.5% and shifts of up to 0.14 Å. A start with parallel spins that is relaxed from there reaches no clearly lower form.", "The Cu and Ir ions lie on a symmetry axis and, by a rough count from the net moment, may have their d level partly filled, and no run started from a Jahn–Teller distortion that alternates from ion to ion. So r²SCAN could have missed a gap that needs such a distortion, or an order of the orbitals or charges.", "It is a half-metal, with its gap in the majority spin.", "Spin–orbit coupling takes the ground state's density of states at the Fermi level from 0.30 to 0.41 per eV per atom."]}}